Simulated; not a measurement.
{"formula": "Ba7Ir12B12", "space_group": "R-3m", "property": "magnetic ground state among collinear orders", "method": {"name": "r²SCAN", "program": "dft", "known_error": "On metals with no moment on V to Ni or in an f shell in our tests, it told rightly whether a magnet has a net moment or is an antiferromagnet in 4 of 7, gave moments to 7 of 18 that have no magnetic order, and made weak magnets' moments several times too large. Its competing phases and elements may have used one too. Put on one zero, their energies agreed within 0.13 meV per atom in nine of ten, but about one magnetic run in fifty ended in another state."}, "notes": ["The values with spin–orbit coupling rest on a further run, with no atom moved and the spins started along c. All the others leave it out.", "r²SCAN can give a metal moments that are too large, or that the real one lacks, and can choose the wrong order."], "caution": "Some of these results are doubtful; see the notes after them.", "structure": {"cell": {"a": 15.334, "c": 8.385}, "sites": [["Ba", "3a", 0, 0, 0], ["Ba", "18h", 0.1014, 0.8986, 0.6909], ["Ir", "18g", 0.3305, 0, 0.5], ["Ir", "18h", 0.1266, 0.8734, 0.1378], ["B", "18f", 0.2272, 0, 0], ["B", "18f", 0.4404, 0, 0]], "relaxed_in": "r²SCAN", "starting_structure": "a measured one from the Crystallography Open Database"}, "values": {"magnetic_order": "ferromagnetic", "kind_of_order_is_decided_in_this_method": false, "net_moment_μB_per_formula_unit": 0.92, "magnetisation_T": 0.019, "spin_polarisation_at_fermi_level_percent": -3, "with_spin_orbit": {"net_spin_moment_μB_per_formula_unit": 0.9}, "without_it_on_the_same_k_points": {"net_spin_moment_μB_per_formula_unit": 0.9}, "list_of_orders": [{"order": "parallel spins", "energy_meV_per_magnetic_atom": 0}, {"order": "no moments", "energy_meV_per_magnetic_atom": 27}]}, "ground_state": {"method": "r²SCAN", "program": "dft", "energy_above_hull_meV_per_atom": 0}, "notes_on_the_results": {"notes": ["By their coarse meshes of k-points, the list's energies can be several meV off.", "The polarisation is averaged over about 0.1 eV, and is negative since it favours the minority spin.", "The magnetic order is undecided, since no order with opposed spins was tried. The values are for parallel spins. The moment lies between the atoms.", "This is the lowest state found from two collinear starts. The list's distances and energies, per Ba, are from rougher runs with fewer k-points, on the structure relaxed from parallel spins. With the two compared states relaxed and with the full k-points, the best other state lies 27 meV per Ba higher. Most of the moment lies outside the spheres of the atoms that count as magnetic, so these energies aren't couplings between those atoms' spins."]}}